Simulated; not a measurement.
{"formula": "LiTl2MnCl5", "space_group": "Cmc2_1", "property": "magnetic ground state among collinear orders", "method": {"name": "r²SCAN+U+rVV10 (U = 1.7 eV on Mn)", "program": "dft", "known_error": "On oxides and halides with a U in our tests, it told rightly whether a magnet has a net moment or is an antiferromagnet in 158 of 184, missed measured ordered moments by 0.3 μB on average, and gave an order to 10 of 11 that really have none. Its competing phases and elements may have used any of our builds. Put on one zero, their energies agreed within 0.13 meV per atom in nine of ten, but about one magnetic run in fifty ended in another state."}, "notes": ["The moments are spins alone, and a site's is that within a sphere whose radius is about 0.4 of its atom's shortest bond.", "A label such as Cl3 counts that element's sites, in the structure's order.", "The values with spin–orbit coupling rest on a further run, with no atom moved and the spins started along c. All the others leave it out.", "In our tests on five chlorides and bromides, the gap in r²SCAN with a U was up to 1.5 eV too narrow.", "With spin–orbit coupling a gap in r²SCAN+U+rVV10 is usually too narrow, so it needn't be nearer the real one than the gap without."], "caution": "Some of these results are doubtful; see the notes after them.", "values": {"magnetic_order": "antiferromagnetic", "kind_of_order_is_decided_in_this_method": false, "net_moment_μB_per_formula_unit": 0.0, "site_moments_μB": {"Mn": [4.47, -4.47], "Cl3": [0.04, -0.04], "Cl4": [0.05, -0.05]}, "with_spin_orbit": {"sizes_of_spin_moments_μB": {"Mn": 4.47}}, "without_it_on_the_same_k_points": {"sizes_of_spin_moments_μB": {"Mn": 4.47}}, "list_of_orders": [{"order": "spins opposed in none of the Mn–Mn pairs at 3.90 Å, all at 6.97 Å and all at 9.17 Å", "energy_meV_per_magnetic_atom": -0.3}, {"order": "the ground state's order (spins opposed in none of the Mn–Mn pairs at 3.90 Å, all at 6.97 Å and none at 9.17 Å)", "energy_meV_per_magnetic_atom": -0.3}, {"order": "spins opposed in none of the Mn–Mn pairs at 3.90 Å, half at 6.97 Å and all at 9.17 Å", "energy_meV_per_magnetic_atom": -0.2}, {"order": "spins opposed in none of the Mn–Mn pairs at 3.90 Å, none at 6.97 Å and all at 9.17 Å", "energy_meV_per_magnetic_atom": -0.1}, {"order": "parallel spins", "energy_meV_per_magnetic_atom": 0}, {"order": "spins opposed in all of the Mn–Mn pairs at 3.90 Å, half at 6.97 Å and half at 9.17 Å", "energy_meV_per_magnetic_atom": 0.3}]}, "structure": {"cell": {"a": 3.9, "b": 17.911, "c": 13.059}, "sites": [["Li", "4a", 0, 0.0591, 0], ["Tl", "4a", 0, 0.3679, 0.14], ["Tl", "4a", 0, 0.3953, 0.7674], ["Mn", "4a", 0, 0.2915, 0.4291], ["Cl", "4a", 0, -0.0015, 0.1538], ["Cl", "4a", 0, 0.154, 0.4495], ["Cl", "4a", 0, 0.1887, 0.0606], ["Cl", "4a", 0, 0.2181, 0.8016], ["Cl", "4a", 0, 0.4345, 0.4019]], "relaxed_in": "r²SCAN+U+rVV10 (U = 1.7 eV on Mn)", "starting_structure": "a calculated one from the Alexandria database"}, "ground_state": {"method": "r²SCAN+U+rVV10", "program": "dft", "energy_above_hull_meV_per_atom": 26}, "notes_on_the_results": {"notes": ["By their coarse meshes of k-points, the list's energies can be several meV off.", "The lowest orders that were compared lie within 1 meV per magnetic atom of each other, so in this method the crystal would order only below about 10 K, if at all, unless other pairs of spins couple more strongly.", "The magnetic order is undecided, since the lowest states are too close to rank with confidence. One of them has a net moment of 5.0 μB per formula unit, and the values are for another. Spins are parallel out to 3.90 Å, and opposed in all of the Mn–Mn pairs at 6.97 Å and in none at 7.80 Å. The spins form alternating (001) layers, 6.5 Å apart.", "This is the lowest state found from seven collinear starts. The list's distances and energies, per Mn, are from rougher runs with fewer k-points, on the structure relaxed from parallel spins. With the full k-points, and relaxed only where that promised a gain, this state lies 0.3 meV per Mn below parallel spins. Relaxing this order promised next to no gain, so its structure is the one to which the parallel start relaxed. In the rougher runs, an opposed order at −0.2 meV per Mn has a gap in r²SCAN+U+rVV10 that is 0.05 eV wider than parallel spins'. The list leaves out further states, from −0.1 up."]}}